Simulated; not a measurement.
{"formula": "Sr2Co2O5", "space_group": "Ima2", "property": "the elastic constants, and the bulk, shear and Young's moduli", "method": {"name": "small strains, starting from the crystal as relaxed in MS2", "program": "VASP 6.6.1", "run_in": "MS2", "as_run": ["VASP strained the relaxed crystal, in MS2."], "in_general": "The cell is strained slightly along each independent direction, its atoms are relaxed, and the elastic constants are read from the stresses, in the ground state's own method and magnetic order. The moduli are Hill's means for a dense polycrystal at 0 K. They say how a perfect crystal gives at first, and nothing of when it yields or breaks. Our DFT code, VASP or ABINIT gives the forces and stresses, and our own scripts fit the constants to them. Outside our DFT code they also relax the atoms, and they correct VASP's stress for its cutoff.", "caveats": ["The ground state's runs didn't search the filling of the open d or f shell, so a state of lower energy, perhaps with a gap, may have been missed."]}, "notes": ["VASP strained the relaxed crystal, in MS2."], "structure": {"cell": {"a": 16.027, "b": 5.439, "c": 5.362}, "sites": [["Sr", "8c", 0.1098, 0.0075, 0], ["Co", "4a", 0, 0, 0.4985], ["Co", "4b", 0.25, 0.5583, 0.0341], ["O", "4b", 0.25, 0.6249, 0.3812], ["O", "8c", 0.0044, 0.7489, 0.2497], ["O", "8c", 0.1424, 0.0292, 0.4903]], "relaxed_in": "MS2", "starting_structure": "a measured one from the Crystallography Open Database"}, "values": {"bulk_modulus_in_GPa": null, "shear_modulus_in_GPa": null, "Young's_modulus_in_GPa": null}, "notes_on_the_results": {"notes": ["Stiffness: no result. A strained cell's calculation didn't finish."]}, "run_times": {"this_calculation": ["The learned potential PET-OMat, finite-difference Hessian to precondition DFT's relaxation, 5 runs (18 atoms): 10 to 15 s each on 4 vCPUs, summing to 68 s.", "VASP, MS2 relaxation in a fixed cell for the elastic constants, unfinished (18 atoms, 10×10×10 k-mesh, spin-polarised): 5.0 h on 32 vCPUs (Intel Xeon).", "Together these used 160 vCPU-hours."]}}